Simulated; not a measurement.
{"formula": "Nb14RhZn", "space_group": "Cmmm", "property": "Bader charges", "method": {"name": "r²SCAN, with Bader's analysis of the density", "program": "our DFT code", "known_error": "In our tests on over 100 crystals, our DFT code's and VASP's mean charges of an element differed by 0.01 e in the median, and by about 0.3 e at most, in perchlorates, where our DFT code's match a calculation with all the electrons."}, "notes": ["Sites are numbered by element in the order of the structure's list, and are given only where an element's atoms differ by 0.05 e or more.", "A Bader charge is not an oxidation state: in a salt it's usually smaller, and in an alloy it also counts how the atoms share the space.", "Our own script averages the atoms' charges, and gives any maximum of the density on a bond between two like atoms of a non-metal or metalloid to those atoms.", "Electrons between the atoms, as in an electride, count as an atom's unless the density has a maximum there."], "structure": {"cell": {"a": 6.66, "b": 9.175, "c": 9.151}, "sites": [["Nb", "2a", 0, 0, 0], ["Nb", "2b", 0.5, 0, 0], ["Nb", "4e", 0.25, 0.25, 0], ["Nb", "4f", 0.25, 0.25, 0.5], ["Nb", "8n", 0, 0.2464, 0.2572], ["Nb", "8o", 0.256, 0, 0.2559], ["Rh", "2c", 0.5, 0, 0.5], ["Zn", "2d", 0, 0, 0.5]], "relaxed_in": "r²SCAN", "starting_structure": "a calculated one from the Alexandria database"}, "values": {"mean_charges_e": {"Nb": 0.15, "Rh": -1.51, "Zn": -0.64}, "charges_of_unlike_sites_e": {"Nb1": 0.04, "Nb2": -0.04, "Nb3": 0.06, "Nb4": 0.41, "Nb5": 0.06, "Nb6": 0.24}, "mean_basin_volumes_Å3": {"Nb": 17.3, "Rh": 20.7, "Zn": 16.0}}, "ground_state": {"method": "r²SCAN", "program": "our DFT code", "energy_above_hull_meV_per_atom": 39, "magnetic_order": "none"}, "run_times": {"this_property": ["Our DFT code, r²SCAN single point with Bader charges (16 atoms, 800 k-points): 31 s on 16 vCPUs (AMD EPYC)."]}}